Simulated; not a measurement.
{"material": "amorphous Ge₅S₅₀Te₄₅", "nominal_atomic_percent": {"Ge": 5.0, "S": 50.0, "Te": 45.0}, "how_its_cells_were_made": "A learned potential (a NEP) cooled 6 melts of about 100 atoms (starting temperature 1200 K) at 0.7 K/ps, under 0.3 GPa, and another, PET-MAD, annealed them. VASP, in r²SCAN+rVV10 without spin, then relaxed each glass's atoms and volume at 0 K. The melts were cooled under a load, which was chosen to bring six trial glasses near their measured densities. So fast a quench leaves more disorder than a real glass has, and the composition may really crystallise or unmix.", "cell": "Number 2 of 5. One cell's values scatter about the glass's.", "atoms_in_the_cell": {"Ge": 5, "S": 50, "Te": 45}, "structure": {"method": "A learned potential's quench, last relaxed in r²SCAN+rVV10 by our DFT code.", "cubic_cell_side_angstrom": 14.534, "positions_angstrom": {"Ge": [[4.53, 1.97, 0.61], [7.82, 2.11, 1.8], [14.31, 1.19, 14.24], [2.0, 0.02, 11.77], [11.35, 1.79, 12.8]], "S": [[1.08, 0.63, 2.86], [3.4, 0.01, 0.69], [13.17, 11.04, 1.59], [6.58, 12.49, 2.12], [9.81, 1.22, 1.25], [0.03, 14.24, 1.4], [1.42, 10.06, 5.52], [8.49, 13.09, 2.48], [1.78, 5.0, 7.28], [9.88, 3.93, 5.08], [10.36, 0.99, 10.92], [3.47, 8.79, 2.38], [8.43, 1.78, 10.94], [3.02, 14.33, 2.68], [4.55, 10.42, 8.35], [4.18, 0.34, 12.25], [7.13, 1.61, 3.88], [3.74, 3.58, 13.83], [0.49, 11.12, 2.41], [6.59, 1.28, 0.14], [2.29, 0.02, 6.04], [1.88, 0.15, 9.56], [10.0, 10.31, 4.05], [1.86, 6.63, 14.29], [6.88, 11.95, 13.21], [0.28, 11.39, 4.49], [5.19, 10.11, 6.44], [11.93, 14.26, 5.72], [8.41, 7.98, 10.41], [4.02, 9.43, 0.55], [7.24, 0.21, 11.19], [8.65, 10.78, 5.53], [4.35, 11.61, 5.29], [7.54, 9.34, 1.7], [5.32, 13.37, 5.75], [12.52, 0.05, 13.4], [6.42, 10.53, 2.87], [14.48, 2.78, 5.29], [4.27, 2.88, 2.66], [13.81, 3.1, 0.71], [9.46, 12.22, 6.72], [10.15, 2.72, 14.39], [10.88, 5.97, 0.14], [8.03, 7.2, 4.16], [0.93, 1.84, 12.44], [8.82, 12.56, 13.31], [12.12, 3.74, 12.05], [10.7, 0.67, 4.44], [1.42, 12.71, 12.81], [7.87, 4.3, 1.8]], "Te": [[1.94, 3.01, 8.81], [6.03, 5.26, 8.5], [4.55, 2.74, 11.66], [5.57, 5.79, 11.18], [1.87, 6.01, 10.53], [12.79, 13.48, 9.56], [12.53, 9.69, 7.71], [13.79, 7.96, 3.56], [13.96, 4.74, 13.44], [0.33, 9.07, 13.2], [12.75, 8.78, 0.64], [11.3, 9.71, 11.51], [8.22, 5.37, 5.78], [10.3, 11.25, 9.09], [2.24, 6.62, 2.02], [13.67, 11.29, 11.96], [13.33, 5.32, 3.08], [13.68, 6.49, 10.61], [7.1, 13.58, 8.99], [10.52, 4.96, 2.5], [14.26, 12.0, 7.86], [8.96, 7.08, 13.76], [6.5, 11.13, 10.9], [10.19, 10.65, 13.92], [0.13, 8.04, 6.35], [2.96, 8.26, 8.92], [12.68, 4.27, 9.17], [3.14, 8.98, 11.62], [12.51, 5.32, 6.58], [4.94, 5.2, 2.2], [6.05, 8.12, 0.05], [10.1, 6.13, 9.94], [7.43, 4.81, 12.95], [4.07, 14.06, 7.85], [3.81, 11.64, 11.68], [7.79, 1.48, 7.54], [0.5, 1.25, 7.04], [8.31, 14.24, 4.77], [5.16, 2.54, 8.04], [8.26, 9.25, 8.41], [10.47, 7.13, 7.28], [4.77, 5.92, 4.83], [2.16, 4.05, 5.11], [11.27, 0.75, 7.9], [10.41, 7.86, 3.89]]}}, "density": {"method": "The volume that VASP's r²SCAN+rVV10 gave after the learned potential's quench.", "known_error": "It was about 4% under the measured density in 32 chalcogenide glasses and films.", "g_per_cm3": 4.17}, "thermal_conductivity": {"method": "Calculated by the harmonic theory of Allen and Feldman, in r²SCAN+rVV10 without spin, by our plane-wave PAW DFT code. That relaxed the cell's atoms again at its volume, to 0.003 eV/Å, and found its force constants by perturbation theory, at 300 eV and Γ. They were interpolated to 4×4×4 wavevectors. The long-ranged forces of the Born charges are left out in this cell, where the filled and empty levels at that k-point, which may be a defect's, lie within 0.5 eV, and the levels there are smeared by 0.05 eV. A mode's diffusivity sums its couplings to the others by the heat flux, and we gave that sum's delta function a Gaussian's standard deviation of 0.39 meV, which is four spacings of the lower half of the modes. The modes have Bose–Einstein statistics, and the structure is frozen at every temperature. Anharmonicity, the long free paths of sound waves, any electrons' heat and a film's interfaces are left out.", "known_error": "It usually reads low, and it failed its check on changes. For about 35 chalcogenide glasses and films at room temperature, it gave a median of about 0.75 of the measured value, and 0.6 to 1.15 for eight in ten. Most bulk selenides read about 0.7, as did Ge₂Sb₂Te₅, the best-measured film, while one laboratory's films and two Te-rich glasses mostly read high. It followed the changes among bulk Ge–Ga–Se glasses, but among like tellurides it did worse than assuming none. Other temperatures are unchecked, and many such glasses soften or crystallise below 600 K.", "at_300_k_w_per_m_k": 0.145, "along_x_y_and_z_at_300_k_w_per_m_k": [0.161, 0.128, 0.147], "by_temperature_w_per_m_k": {"100 K": 0.133, "150 K": 0.14, "200 K": 0.143, "250 K": 0.144, "300 K": 0.145, "400 K": 0.146, "500 K": 0.147, "600 K": 0.147}}, "notes_on_the_results": {"remarks": ["One melt gave no relaxation. The relaxation stalled."]}, "run_times": ["r²SCAN+rVV10 relaxation, perturbation theory and Allen–Feldman sums in our DFT code (100 atoms): 750 s on 16 vCPUs (AMD EPYC)."]}